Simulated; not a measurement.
{"formula": "Ti2ZnC", "space_group": "R-3m", "property": "orbital make-up of the electronic states", "method": {"name": "r²SCAN, with Löwdin's projections of the states", "program": "our DFT code", "known_error": "In our tests on 61 crystals, our DFT code and VASP agreed within 0.05 eV on a centre and 1 point on a share nine times in ten, but another choice of orbitals often changes a share by 10 to 60% of itself, and typically moves a centre by 0.1 eV, or by 0.3 for an early metal's d and 0.7 for a metal's p."}, "notes": ["Our DFT code projects the states on free atoms' orbitals, made orthogonal by Löwdin's method, and our own script averages over energy, so counts and shares are approximate.", "A shell's centre is the mean energy of the middle 80% of its filled states, over all its element's atoms, and its marks are the means around their 10% and 90% points. Its count includes its share of the bonds, so a formally empty shell has one too.", "In our tests against measurement (in arXiv:1505.05245 and arXiv:2007.11150), r²SCAN put the d states of Zn and Cd 1.6 to 3.2 eV too high.", "Energies are from the Fermi level, and states are counted down to −17 eV. A shell may have gaps between its marks, so its centre is a mean and needn't be a level. Weight in a distant band can pull a mark far out, and the centre too.", "Densities of states are of both spins, and are converged to about 5%, except beside narrow peaks and in dips. Those at the Fermi level are averaged over about 0.1 eV, so beside a steep edge they take in its tail.", "The rest of the states lies in shells that aren't named, such as most elements' outer s, or in no orbital, as between the atoms. Most metals' empty p shells aren't projected on, so their neighbours' counts and shares take in part of that weight."], "caution": "The crystal's structure or ground state is in some doubt; see the notes after the results.", "structure": {"cell": {"a": 3.045, "c": 20.241}, "sites": [["Ti", "6c", 0, 0, 0.2237], ["Zn", "3a", 0, 0, 0], ["C", "3b", 0, 0, 0.5]], "relaxed_in": "r²SCAN", "starting_structure": "a calculated one from the Alexandria database"}, "values": {"filled_shells": {"Ti 3d": {"electrons_per_atom": 2.9, "centre_eV": -2.22, "lower_mark_eV": -6.3, "upper_mark_eV": -0.5}, "Zn 3d": {"electrons_per_atom": 10.0, "centre_eV": -7.14, "lower_mark_eV": -7.4, "upper_mark_eV": -6.9}, "C 2p": {"electrons_per_atom": 3.4, "centre_eV": -3.52, "lower_mark_eV": -4.9, "upper_mark_eV": -2.4}}, "states_at_the_fermi_level_per_eV_per_atom": 0.54, "mean_states_per_eV_per_atom_in_ranges_from_the_fermi_level": {"−1.5 to 0 eV": 0.64, "−0.3 to 0 eV": 0.4, "0 to 0.3 eV": 0.53, "0 to 1.5 eV": 0.51}, "shares_at_the_fermi_level_percent": {"Ti 3d": 70, "C 2p": 5, "the rest": 25}, "states_at_the_fermi_level_per_eV_per_atom_of_its_element": {"Ti 3d": 0.75, "Zn 3d": 0.008, "C 2p": 0.1}}, "ground_state": {"method": "r²SCAN", "program": "our DFT code", "energy_above_hull_meV_per_atom": 35, "magnetic_order": "none"}, "notes_on_the_results": {"notes": ["Within 1.5 eV of the Fermi level the density of states, per eV and atom and averaged over about 0.1 eV, is highest (1.21) at −1.00 eV. It stays above half of that from −1.33 to −0.68 eV. Within 1.5 eV of the Fermi level it is lowest (0.17) at the lower end of that range.", "The remaining notes are on the crystal's structure and ground state.", "Learned potentials relaxed some other structures of this formula and put them higher, and DFT didn't calculate them, so one may still be lower."]}, "run_times": {"this_property": ["Our DFT code, r²SCAN single point with density of states (4 atoms, 14×14×14 k-mesh, 25×25×25 k-mesh for the density of states): 9 s on 16 vCPUs (AMD EPYC)."]}}